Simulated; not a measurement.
{"formula": "MnAu8", "space_group": "I4/mmm", "property": "magnetic ground state among collinear orders", "method": {"name": "r²SCAN", "program": "dft", "known_error": "On metals of V to Ni other than oxides and halides in our tests, it told rightly whether a magnet has a net moment or is an antiferromagnet in 82 of 96, made strong magnets' net moments 14% too large on average, and gave moments to 13 of 22 that have no magnetic order. Its competing phases and elements may have used any of our builds. Put on one zero, their energies agreed within 0.13 meV per atom in nine of ten, but about one magnetic run in fifty ended in another state."}, "notes": ["The moments are spins alone, and a site's is that within a sphere whose radius is about 0.4 of its atom's shortest bond.", "The values with spin–orbit coupling rest on a further run, with no atom moved and the spins started along c. All the others leave it out.", "Plain r²SCAN's moments in the antiferromagnetic metals that we tested were about right where the measured ones are large, but 1 to 2 μB too high where those are about 2 μB or less. Plain r²SCAN also gives moments, small or large, to many metals that have no magnetic order."], "caution": "Some of these results are doubtful; see the notes after them.", "structure": {"cell": {"a": 8.718, "c": 4.103}, "sites": [["Mn", "2a", 0, 0, 0], ["Au", "8h", 0.3371, 0.3371, 0], ["Au", "8i", 0.3298, 0, 0]], "relaxed_in": "r²SCAN", "starting_structure": "a calculated one, made by putting other elements into a structure from the Materials Project or the Crystallography Open Database and relaxing it with the learned potential PET-OMat"}, "values": {"magnetic_order": "antiferromagnetic", "kind_of_order_is_decided_in_this_method": true, "net_moment_μB_per_formula_unit": 0.0, "site_moments_μB": {"Mn": [4.37, -4.37]}, "with_spin_orbit": {"sizes_of_spin_moments_μB": {"Mn": 4.37}}, "without_it_on_the_same_k_points": {"sizes_of_spin_moments_μB": {"Mn": 4.39}}, "list_of_orders": [{"order": "the ground state's order (spins opposed in none of the Mn–Mn pairs at 4.08 Å and half at 6.51 Å)", "energy_meV_per_magnetic_atom": -34}, {"order": "spins opposed in none of the Mn–Mn pairs at 4.08 Å and all at 6.51 Å", "energy_meV_per_magnetic_atom": -32}, {"order": "spins opposed in all of the Mn–Mn pairs at 4.08 Å and half at 6.51 Å", "energy_meV_per_magnetic_atom": -19.0}, {"order": "parallel spins", "energy_meV_per_magnetic_atom": 0}]}, "ground_state": {"method": "r²SCAN", "program": "dft", "energy_above_hull_meV_per_atom": 11}, "notes_on_the_results": {"notes": ["By their coarse meshes of k-points, the list's energies can be several meV off.", "Spins are parallel out to 4.10 Å, and opposed in half of the Mn–Mn pairs at 6.50 Å and in none at 8.21 Å. The spins form alternating (110) layers, 6.2 Å apart.", "This is the lowest state found from four collinear starts. The list's distances and energies, per Mn, are from rougher runs with fewer k-points, on the structure relaxed from parallel spins. With the two compared states relaxed and with the full k-points, this state lies 18.6 meV per Mn below parallel spins."]}}